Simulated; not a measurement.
{"formula": "C5H5ON3", "space_group": "P-1", "property": "orbital make-up of the electronic states", "method": {"name": "r²SCAN+rVV10, with Löwdin's projections of the states", "program": "our DFT code", "known_error": "In our tests on 61 crystals, our DFT code and VASP agreed within 0.05 eV on a centre and 1 point on a share nine times in ten, but another choice of orbitals often changes a share by 10 to 60% of itself, and typically moves a centre by 0.1 eV, or by 0.3 for an early metal's d and 0.7 for a metal's p."}, "notes": ["Our DFT code projects the states on free atoms' orbitals, made orthogonal by Löwdin's method, and our own script averages over energy, so counts and shares are approximate.", "A shell's centre is the mean energy of the middle 80% of its filled states, over all its element's atoms, and its marks are the means around their 10% and 90% points. Its count includes its share of the bonds, so a formally empty shell has one too.", "What a shell has below the lowest energy that is counted, as in the 2s bands of N, O and F, is left out, so its count can be short.", "Energies are from the valence-band top, and states are counted down to −12 eV. A shell may have gaps between its marks, so its centre is a mean and needn't be a level. Weight in a distant band can pull a mark far out, and the centre too.", "The shares of the highest filled and the lowest empty state are means over any states that are degenerate with them. Those within 0.3 eV can differ, since a flatter band nearby can outweigh that state.", "The rest of the states lies in shells that aren't named, such as most elements' outer s, or in no orbital, as between the atoms.", "The remaining notes are on the crystal's structure and ground state.", "In a crystal of molecules, the gap in r²SCAN+rVV10 was typically 35 to 45% narrower than by G₀W₀ in our tests."], "values": {"filled_shells": {"C 2p": {"electrons_per_atom": 2.4, "centre_eV": -5.47, "lower_mark_eV": -9.7, "upper_mark_eV": -1.4}, "H 1s": {"electrons_per_atom": 0.6, "centre_eV": -6.57, "lower_mark_eV": -9.9, "upper_mark_eV": -3.5}, "O 2p": {"electrons_per_atom": 4.7, "centre_eV": -2.93, "lower_mark_eV": -6.6, "upper_mark_eV": -0.7}, "N 2p": {"electrons_per_atom": 3.6, "centre_eV": -4.38, "lower_mark_eV": -9.1, "upper_mark_eV": -0.8}}, "shares_within_0.3_eV_of_the_valence_band_top_percent": {"N 2p": 51, "C 2p": 20, "O 2p": 11, "H 1s": 3, "the rest": 14}, "shares_within_0.3_eV_of_the_conduction_band_bottom_percent": {"N 2p": 48, "C 2p": 42, "O 2p": 6, "the rest": 4}, "shares_of_the_highest_filled_state_percent": {"N 2p": 52, "C 2p": 21, "O 2p": 9, "H 1s": 2, "the rest": 15}, "shares_of_the_lowest_empty_state_percent": {"N 2p": 48, "C 2p": 41, "O 2p": 6, "the rest": 4}}, "structure": {"cell": {"a": 5.027, "b": 5.658, "c": 9.717, "alpha": 97.32, "beta": 99.52, "gamma": 106.59}, "sites": [["C", "2i", 0.0115, 0.389, 0.2233], ["C", "2i", 0.0761, 0.4188, 0.7147], ["C", "2i", 0.2138, 0.4411, 0.1256], ["C", "2i", 0.2624, 0.8849, 0.6659], ["C", "2i", 0.3517, 0.6928, 0.6045], ["H", "2i", 0.0003, 0.231, 0.7371], ["H", "2i", 0.2044, 0.0768, 0.0966], ["H", "2i", 0.3391, 0.0745, 0.6461], ["H", "2i", 0.4255, 0.2701, 0.0039], ["H", "2i", 0.5022, 0.7268, 0.5352], ["O", "2i", 0.3048, 0.657, 0.1016], ["N", "2i", 0.08, 0.8441, 0.7515], ["N", "2i", 0.2577, 0.4593, 0.6278], ["N", "2i", 0.2847, 0.2461, 0.0702]], "relaxed_in": "r²SCAN+rVV10", "starting_structure": "a measured one from the Crystallography Open Database"}, "ground_state": {"method": "r²SCAN+rVV10", "program": "our DFT code", "energy_above_hull_meV_per_atom": 203, "magnetic_order": "none"}, "run_times": {"this_property": ["Our DFT code, r²SCAN+rVV10 single point with density of states (28 atoms, 90 k-points, 792-point k-mesh for the density of states): 48 s on 16 vCPUs (AMD EPYC)."]}}